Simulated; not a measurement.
{"formula": "V2IrPd5", "space_group": "Amm2", "property": "magnetic ground state among collinear orders", "method": {"name": "r²SCAN", "program": "dft", "known_error": "On metals of V to Ni other than oxides and halides in our tests, it told rightly whether a magnet has a net moment or is an antiferromagnet in 82 of 96, made strong magnets' net moments 14% too large on average, and gave moments to 13 of 22 that have no magnetic order. Its competing phases and elements may have used any of our builds. Put on one zero, their energies agreed within 0.13 meV per atom in nine of ten, but about one magnetic run in fifty ended in another state."}, "notes": ["The moments are spins alone, and a site's is that within a sphere whose radius is about 0.4 of its atom's shortest bond.", "A label such as V1 counts that element's sites, in the structure's order.", "The values with spin–orbit coupling rest on a further run, with no atom moved and the spins started along c. All the others leave it out.", "Plain r²SCAN's moments in the antiferromagnetic metals that we tested were about right where the measured ones are large, but 1 to 2 μB too high where those are about 2 μB or less. Plain r²SCAN also gives moments, small or large, to many metals that have no magnetic order."], "caution": "Some of these results are doubtful; see the notes after them.", "values": {"magnetic_order": "antiferromagnetic", "kind_of_order_is_decided_in_this_method": false, "net_moment_μB_per_formula_unit": 0.0, "site_moments_μB": {"V1": [1.39, -1.39], "V2": [1.12, -1.12], "Ir": [0.17, -0.17]}, "with_spin_orbit": {"sizes_of_spin_moments_μB": {"V": {"from": 1.13, "to": 1.38}, "Ir": 0.16}}, "without_it_on_the_same_k_points": {"sizes_of_spin_moments_μB": {"V": {"from": 1.12, "to": 1.38}, "Ir": 0.16}}, "list_of_orders": [{"order": "the ground state's order (spins opposed in half of the V1–V2 pairs at 3.78 Å, half at 4.00 Å, none of the V1–V1 pairs at 5.51 Å and none of the V2–V2 pairs at 5.51 Å)", "energy_meV_per_magnetic_atom": -7.1}, {"order": "spins opposed in all of the V1–V2 pairs at 3.78 Å, all at 4.00 Å, none of the V1–V1 pairs at 5.51 Å and none of the V2–V2 pairs at 5.51 Å", "energy_meV_per_magnetic_atom": -6.0}, {"order": "spins opposed in half of the V1–V2 pairs at 3.78 Å, half at 4.00 Å, none of the V1–V1 pairs at 5.51 Å and all of the V2–V2 pairs at 5.51 Å", "energy_meV_per_magnetic_atom": -4.5}, {"order": "parallel spins (0.8 to 1.1 μB on V)", "energy_meV_per_magnetic_atom": 0}]}, "structure": {"cell": {"a": 4.413, "b": 5.417, "c": 9.592}, "sites": [["V", "2a", 0, 0, 0], ["V", "2b", 0.5, 0, 0.3473], ["Ir", "2a", 0, 0, 0.4997], ["Pd", "2b", 0.5, 0, 0.8436], ["Pd", "4d", 0, 0.2469, 0.2527], ["Pd", "4e", 0.5, 0.2479, 0.0894]], "relaxed_in": "r²SCAN", "starting_structure": "a calculated one from the Open Quantum Materials Database"}, "ground_state": {"method": "r²SCAN", "program": "dft", "energy_above_hull_meV_per_atom": 56}, "notes_on_the_results": {"notes": ["By their coarse meshes of k-points, the list's energies can be several meV off.", "The magnetic order is undecided, since the lowest states are too close to rank with confidence. One of them has a net moment of 0.3 μB per formula unit, and the values are for another. Spins are opposed in half of the V1–V2 pairs at 3.79 Å and in half at 4.00 Å. The spins form (100) layers 2.2 Å apart, two up and two down.", "This is the lowest state found from 13 collinear starts. The list's distances and energies, per V, are from rougher runs with fewer k-points, on the structure relaxed from parallel spins. With the two compared states relaxed and with the full k-points, this state lies 9.7 meV per V below parallel spins. The list leaves out further states, from +14.2 up.", "In its magnetic order, a distortion shifts atoms by up to 0.01 Å, which is averaged out in the structure that is given."]}}